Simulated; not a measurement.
{"formula": "CaPdIrO6", "space_group": "P-31c", "property": "effective masses", "method": {"name": "r²SCAN without spin–orbit coupling or phonons, as the bare bands' conductivity masses, averaged over each edge's carriers at 300 K", "program": "The DFT code and BoltzTraP2 26.3.1", "known_error": "We have no test on magnets or on bands as narrow as its electrons' and holes', whose masses depend strongly on the functional, and whose real carriers often hop as small polarons."}, "notes": ["A carrier's mass is the harmonic mean over directions.", "The distance to the next band is the least at one k-point, among the states within 0.1 eV of the edge.", "Spin–orbit coupling on its heavy atoms can change the masses markedly.", "The moments are held in their order, which a real crystal may have lost at 300 K. Another order, even of nearly the same energy, can halve or double a heavy mass.", "Values are capped at 50 mₑ. A heavier mass is only rough, and the interpolation's noise can make it far too light.", "Coordinates of k are in the reciprocal axes of the conventional cell.", "The remaining notes are on the crystal's structure and ground state.", "The magnetic orders were compared without spin–orbit coupling, which is strong on Ir, and can change which is lowest.", "r²SCAN can choose the wrong magnetic order, or give one to a crystal that really has none."], "caution": "Some of these results are doubtful; see the notes after them.", "values": {"electron_mass_mₑ": 38, "electron_masses_by_direction_mₑ": {"in the ab plane": 26, "along c": "over 50"}, "electron_density_of_states_mass_mₑ": 25, "effective_density_of_conduction_states_at_300_K_per_cm3": 3.1e+21, "conduction_bottom_at": "Γ", "distance_to_the_next_conduction_band_of_its_spin_eV": 0.03, "hole_mass_mₑ": 4.5, "hole_masses_by_direction_mₑ": {"in the ab plane": 3.1, "along c": 48}, "hole_density_of_states_mass_mₑ": 10, "effective_density_of_valence_states_at_300_K_per_cm3": 8.3e+20, "valence_top_at": "near k = (0.5, −0.01, 0.19)", "distance_to_the_next_valence_band_of_its_spin_eV": 0.12}, "structure": {"cell": {"a": 5.168, "c": 9.963}, "sites": [["Ca", "2b", 0, 0, 0], ["Pd", "2c", "1/3", "2/3", 0.25], ["Ir", "2d", "2/3", "1/3", 0.25], ["O", "12i", 0.0092, 0.3691, 0.6434]], "relaxed_in": "r²SCAN", "starting_structure": "a calculated one from the Alexandria database"}, "ground_state": {"method": "r²SCAN", "program": "dft", "energy_above_hull_meV_per_atom": 14, "magnetic_order": "antiferromagnetic"}, "notes_on_the_results": {"notes": ["Electrons, whose edge lies at Γ: 25.9 mₑ in the ab plane and 1100 along c, with a harmonic mean of 38.5. Their density-of-states mass, with all bands and valleys, is 24.8 mₑ. At the edge's own wavevector, the next band of its spin lies 0.25 eV higher. Among the states within 0.1 eV of the edge, that vertical distance falls to about 0.03 eV.", "HSE06 puts the valence top at M, so the holes' masses may differ from these.", "The gap of these bands, 0.79 eV, is well under HSE06's, 1.92, so their edges may be other states than the real ones, or have other shapes.", "The remaining notes are on the crystal's structure and ground state.", "Without a U, the gap in r²SCAN of a compound with moments on an open d shell can be several times too narrow."]}, "run_times": {"this_property": ["r²SCAN single point with band energies, 5 runs (18 atoms, 196 k-points, spin-polarised): from 13 s (bands at 1 k-point) to 85 s (bands at 320 k-points) on 16 vCPUs (AMD EPYC), summing to 4.0 min.", "BoltzTraP2, band interpolation and Boltzmann transport (18 atoms, 16 bands, 159 irreducible k-points): 7 s on 4 vCPUs (Intel Xeon).", "Together these used 64 vCPU-minutes."]}}